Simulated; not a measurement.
{"formula": "YPdP", "space_group": "P2_1/m", "property": "electric field gradients and quadrupole couplings", "method": {"name": "r²SCAN", "program": "dft", "known_error": "In our tests on 74 crystals, 83 quadrupole couplings of various elements lay typically 10% from the measured ones, and within 25% four times in five, though small ones can be far off."}, "notes": ["The gradients are for atoms at rest. Vzz is the tensor's principal value of largest size. A site's number counts its element's sites in the structure's order."], "caution": "Some of these results are doubtful; see the notes after them.", "structure": {"cell": {"a": 6.862, "b": 4.012, "c": 11.715, "beta": 90.63}, "sites": [["Y", "2e", 0.0313, 0.25, 0.1231], ["Y", "2e", 0.1662, 0.25, 0.4224], ["Y", "2e", 0.5354, 0.25, 0.2074], ["Pd", "2e", 0.1254, 0.25, 0.7067], ["Pd", "2e", 0.5036, 0.25, 0.5923], ["Pd", "2e", 0.6483, 0.25, 0.9575], ["P", "2e", 0.2529, 0.25, 0.9192], ["P", "2e", 0.7512, 0.25, 0.4123], ["P", "2e", 0.7581, 0.25, 0.7496]], "relaxed_in": "r²SCAN", "starting_structure": "a calculated one from the Alexandria database"}, "values": {"sites": {"Y1": {"Vzz_1e21_V_per_m2": -1.58, "asymmetry": 0.33}, "Y2": {"Vzz_1e21_V_per_m2": 1.39, "asymmetry": 0.18}, "Y3": {"Vzz_1e21_V_per_m2": -2.31, "asymmetry": 0.98}, "Pd1": {"Vzz_1e21_V_per_m2": null}, "Pd2": {"Vzz_1e21_V_per_m2": null}, "Pd3": {"Vzz_1e21_V_per_m2": null}, "P1": {"Vzz_1e21_V_per_m2": 4.93, "asymmetry": 0.44, "Vzz_axis": "at 52° to its shortest bond (to Pd)"}, "P2": {"Vzz_1e21_V_per_m2": -4.75, "asymmetry": 0.86, "Vzz_axis": "towards a neighbouring Y"}, "P3": {"Vzz_1e21_V_per_m2": -4.24, "asymmetry": 0.26, "Vzz_axis": "along b"}}}, "ground_state": {"method": "r²SCAN", "program": "dft", "energy_above_hull_meV_per_atom": 18, "magnetic_order": "none"}, "notes_on_the_results": {"notes": ["In 10²¹ V/m², Vzz comes out as +1.71 (asymmetry 0.32) at Pd1, +0.97 (asymmetry 0.69) at Pd2 and +3.43 (asymmetry 0.12) at Pd3. That isn't given as a value, since it's what is left of large parts that cancel, on which our codes have disagreed.", "By Löwdin's projections, P1's p orbital along the axis of Vzz holds 1.26 electrons, and the two across it 1.36 each on average; P2's p orbital along the axis of Vzz holds 1.37 electrons, and the two across it 1.29 each on average; P3's p orbital along the axis of Vzz holds 1.37 electrons, and the two across it 1.28 each on average. These counts move charge from anions to cations, so they compare only between sites with like neighbours, and to about 0.03 electron. In our tests an imbalance of under 0.2 electron followed the gradient poorly.", "At Y1, Y2 and Y3, a coarser mesh of k-points may change the gradient by up to a quarter, or by 0.04 × 10²¹ V/m² where it is small.", "Where the asymmetry is near 1, Vzz's sign and axis say little.", "The remaining notes are on the crystal's structure and ground state.", "The crystal lies 18 meV per atom above another structure of this formula, one built by analogy with a form of YNiP, in space group P6_3/mmc."]}, "run_times": {"this_property": ["r²SCAN single point with electric field gradients, 2 runs (18 atoms): 15 s (270 k-points) and 47 s (576 k-points) on 16 vCPUs (Intel Xeon).", "r²SCAN single point (18 atoms, 270 k-points): 39 s on 16 vCPUs (Intel Xeon).", "Together these used 27 vCPU-minutes."]}}